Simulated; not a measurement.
{"formula": "Fr2WF7", "space_group": "C2/c", "property": "magnetic ordering temperature, exchange couplings and magnons", "method": {"name": "r²SCAN+U (U = 3 eV on W) fit to collinear orders' energies, with a classical Monte Carlo", "program": "The DFT code and UppASD 6.0.2", "known_error": "On oxides and fluorides with a U it was mostly too low, and came within a quarter of the measured ordering temperature for 7 of 9 in our first test but only 1 of 11 in a second, where it gave 0.1 to 2 times the measured one, and it was far too high for a ferromagnetic iodide."}, "notes": ["These values belong to the calculated collinear order, which may well not be the real one, and another order would have others.", "The couplings are from the energies of collinear orders, with the relaxed crystal held. 16 runs were made, in cells of up to 40 atoms. The k-meshes have 12 to 24 points.", "The values leave out spin–orbit coupling.", "The remaining notes are on the crystal's structure and ground state.", "Nearly all the compounds of Fr from which the hull is built are copies of like elements' compounds, so a missing competing phase is likelier than usual.", "The gap in r²SCAN+U may be too narrow, but a U on Mo or W can also open a gap in a crystal that is really a metal.", "The magnetic orders were compared without spin–orbit coupling, which is strong on W, and can change which is lowest.", "r²SCAN+U can choose the wrong magnetic order, or give one to a crystal that really has none.", "A U can give moments to a compound with one d electron that really has none, as it does the metal SrVO₃, and VO₂, whose ions really pair."], "caution": "Some of these results are doubtful; see the notes after them.", "structure": {"cell": {"a": 15.424, "b": 6.728, "c": 11.24, "beta": 137.63}, "sites": [["Fr", "8f", 0.1646, 0.2027, 0.2487], ["W", "4e", 0, 0.7232, 0.25], ["F", "4e", 0, 0.4251, 0.25], ["F", "8f", 0.0827, 0.0377, 0.9057], ["F", "8f", 0.085, 0.2853, 0.6817], ["F", "8f", 0.1581, 0.3617, 0.9819]], "relaxed_in": "r²SCAN+U (U = 3 eV on W)", "starting_structure": "a guess, made by putting other elements into another crystal's structure, with its cell estimated from like compounds, by learned potentials and a fit to DFT's volumes"}, "values": {"curie_temperature_K": null}, "ground_state": {"method": "r²SCAN+U", "program": "dft", "energy_above_hull_meV_per_atom": 0, "magnetic_order": "ferromagnetic", "kind_of_order_is_decided_in_this_method": false}, "notes_on_the_results": {"notes": ["They are fitted to E = −Σ J e·e over pairs of unit vectors, so a positive J favours parallel spins. There are 7 couplings, out to 8.4 Å, which take in those of longer bonds. The fit misses the energies by 0.00 meV per spin, where those energies span 0.02 meV per spin. The spins are W 1.0 μB, by the orders' net moments.", "No coupling reaches 0.01 meV, so its spins are as good as free, and there are no values.", "The fit has strong couplings of opposite signs at about 6.7 Å. They may stand in for a longer bond that it lacks, in which case its ordering temperature and magnons may be far off.", "The remaining notes are on the crystal's structure and ground state.", "The magnetic order is undecided, since the lowest states are too close to rank with confidence."]}, "run_times": {"this_property": ["r²SCAN+U single point, 2 runs (20 atoms, 24 k-points, spin-polarised): 62 s to 1.7 min each on 4 vCPUs (Intel Xeon).", "r²SCAN+U single point, 14 runs (40 atoms, spin-polarised): from 23 s (12 k-points) to 1.8 min (18 k-points) on 16 vCPUs, summing to 14 min.", "Together these used 4.0 vCPU-hours."]}}